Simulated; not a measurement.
{"formula": "HgAl2S4", "space_group": "I-4", "property": "lattice thermal conductivity", "of": {"temperature_K": 300}, "method": {"name": "the phonons' Boltzmann equation with three-phonon, four-phonon and isotope scattering, and wave-like tunnelling between branches, on forces from r²SCAN", "program": "The DFT code, phono3py 4.13 and FourPhonon 1.3, with our own scripts for the force constants", "known_error": "In our test of r²SCAN near 300 K on 44 crystals that are bonded in three dimensions, it lay typically 13% above single crystals' measured values and 50% above polycrystals', and one in ten was off by a factor of 2."}, "notes": ["The conductivity is a mean over directions, for the perfect lattice as it is at 0 K, whether or not that survives to this temperature.", "The force constants were fitted to the forces in 206 randomly displaced supercells, with Born charges found by perturbation theory with r²SCAN.", "The strongest bonds set the cubic forces' share, which says little of a loosely held atom.", "The carriers' medians are weighted by the heat that each mode carries, and that of the free path needn't be the product of the other two. These medians follow whichever modes still carry the heat, so more scattering can raise them.", "Branches are counted from the lowest at each wavevector.", "The phonons' mesh has 1,694 wavevectors, and a listed mode's share of the heat is that of all its equivalent wavevectors together. The modes nearest Γ also stand for the longer waves that the mesh misses, so their shares, and those of the lowest frequencies, depend on the mesh. The four-phonon rates are sampled at random, so the lifetime and share of a mode that is scattered mostly that way can be far off.", "Tunnelling between branches is in the conductivity, and is left out of the shares of the heat and of the medians.", "An element's sites are numbered in the order in which the structure lists them.", "Wavevectors q are in the reciprocal axes of the conventional cell.", "The values leave out spin–orbit coupling.", "The remaining notes are on the crystal's structure and ground state.", "The gap in r²SCAN is typically 20 to 30% too narrow, by our tests."], "values": {"conductivity_W_per_m_K": 2.8, "conductivity_by_axis_W_per_m_K": {"a": 2.8, "b": 2.8, "c": 2.8}, "isotopically_pure_conductivity_W_per_m_K": 2.8, "conductivity_in_100_nm_grains_W_per_m_K": 1.6, "conductivity_by_axis_within_one_100_nm_grain_W_per_m_K": {"a": 1.5, "b": 1.5, "c": 1.8}, "frequency_below_which_heat_is_carried_in_100_nm_grains_cm-1": {"50%": 87, "90%": 161}, "percent_of_heat_by_the_lowest_three_branches_in_100_nm_grains": 45, "lattice_thermal_diffusivity_mm2_per_s": 1.8, "isochoric_heat_capacity_MJ_per_m3_K": 1.57, "heat_carriers": {"median_free_path_nm": 68, "median_speed_km_per_s": 2.0, "median_lifetime_ps": 36, "percent_of_heat_capacity_that_carries_half_the_heat": 0.44}, "frequency_below_which_heat_is_carried_cm-1": {"50%": 29, "90%": 131}, "percent_of_heat_by_frequency_cm-1": {"0 to 20": 27, "20 to 40": 36, "40 to 60": 5, "60 to 80": 1, "80 to 100": 8, "100 to 120": 11, "120 to 140": 3, "140 to 160": 3, "160 to 180": 1, "over 180": 5}, "percent_of_heat_by_branch": {"1": 25, "2": 18, "3": 24, "4": 6, "5": 7, "6": 10, "7 to 21": 10}, "modes_that_carry_the_most_heat": [{"branch": 1, "at": "q = (1/11, 0, 0)", "equivalent_wavevectors": 4, "frequency_cm-1": 13, "speed_km_per_s": 2.4, "lifetime_ps": 300, "percent_of_heat": 8.2}, {"branch": 3, "at": "q = (1/11, 0, 0)", "equivalent_wavevectors": 4, "frequency_cm-1": 21, "speed_km_per_s": 3.7, "lifetime_ps": 110, "percent_of_heat": 7.0}, {"branch": 3, "at": "q = (0, 0, 1/7)", "equivalent_wavevectors": 2, "frequency_cm-1": 18, "speed_km_per_s": 3.6, "lifetime_ps": 200, "percent_of_heat": 4.9}, {"branch": 3, "at": "q = (1/11, 0, 1/7)", "equivalent_wavevectors": 8, "frequency_cm-1": 29, "speed_km_per_s": 3.4, "lifetime_ps": 47, "percent_of_heat": 4.0}, {"branch": 3, "at": "q = (1/11, 1/11, 0)", "equivalent_wavevectors": 4, "frequency_cm-1": 31, "speed_km_per_s": 3.6, "lifetime_ps": 66, "percent_of_heat": 3.2}, {"branch": 2, "at": "q = (1/11, 0, 0)", "equivalent_wavevectors": 4, "frequency_cm-1": 14, "speed_km_per_s": 2.5, "lifetime_ps": 120, "percent_of_heat": 3.2}, {"branch": 1, "at": "q = (1/11, 0, 1/7)", "equivalent_wavevectors": 8, "frequency_cm-1": 13, "speed_km_per_s": 1.8, "lifetime_ps": 130, "percent_of_heat": 3.0}, {"branch": 2, "at": "q = (1/11, 0, 1/7)", "equivalent_wavevectors": 8, "frequency_cm-1": 20, "speed_km_per_s": 2.5, "lifetime_ps": 49, "percent_of_heat": 2.3}], "heat_capacity_weighted_anharmonic_linewidth_percent_of_frequency": 2.2, "cubic_forces_at_classical_thermal_displacements_percent_of_harmonic": 19, "four_phonon_percent_of_heat_carrying_phonons_scattering": 16, "tunnelling_percent_of_conductivity": 4}, "structure": {"cell": {"a": 5.581, "c": 10.233}, "sites": [["Hg", "2a", 0, 0, 0], ["Al", "2b", 0, 0, 0.5], ["Al", "2c", 0, 0.5, 0.25], ["S", "8g", 0.2331, 0.2199, 0.6352]], "relaxed_in": "r²SCAN", "starting_structure": "a measured one from the Crystallography Open Database"}, "ground_state": {"method": "r²SCAN", "program": "dft", "energy_above_hull_meV_per_atom": 0, "magnetic_order": "none"}, "notes_on_the_results": {"notes": ["The conductivity would be 19% higher without four-phonon scattering, and 1% lower in the relaxation-time approximation.", "Our own correction for the longest sound waves, which phono3py's mesh samples poorly, gives 16% of the conductivity.", "The grains' walls are taken to scatter every phonon. The conductivity in grains includes 0.10 W/(m K) of tunnelling, which was calculated again with the walls' scattering added to the modes' widths. The values by axis within one grain include tunnelling.", "Tunnelling isn't calculated again for the mean values without four-phonon scattering and with one isotope of each element, but is held at 0.10 W/(m K).", "By the fitted force constants, the lowest optical mode at Γ is 62 cm⁻¹, moving the atoms mostly along c, with 44% of its kinetic energy on Hg, 33% on S and 23% on Al (18% on Al1); and the lowest mode of the waves that double the cell, at q = (1/2, 0, 1/2), is 34 cm⁻¹, moving the atoms mostly along c, with 87% of its kinetic energy on Hg. Under 40 cm⁻¹ the fit can be off by tens of cm⁻¹, and can hide a weak instability. A mode can be low because its atoms are heavy, so these shares needn't show which atom is held most loosely.", "A separate calculation of its harmonic spectrum, by frozen waves, found no imaginary mode at its own wavevectors."]}, "run_times": {"this_property": ["Drawing of randomly displaced supercells: 1 s on 4 vCPUs (Intel Xeon).", "r²SCAN single point, 203 runs: from 6 s (21 atoms, 12 k-points) to 45 s (35 atoms, 12 k-points) on 4 vCPUs, summing to 40 min.", "r²SCAN single point, 7 runs (35 atoms, 12 k-points): 4 to 15 s each on 16 vCPUs (AMD EPYC), summing to 51 s.", "r²SCAN DFPT permittivity and Born charges with their ground state (7 atoms, 5×5×5 k-mesh, further k-points of its own for the field's response): 17 s on 4 vCPUs (AMD EPYC 9R45).", "phono3py and FourPhonon, phonon Boltzmann transport with three-phonon scattering and randomly sampled four-phonon processes, after a fit of force constants to given forces (7 atoms, 1,694 three-phonon q-points): 4.7 min on 16 vCPUs (AMD EPYC).", "Together these used 4.1 vCPU-hours."]}}